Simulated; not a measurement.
{"formula": "LaCoGa3", "space_group": "I4mm", "property": "Bader charges", "method": {"name": "r²SCAN, with Bader's analysis of the density", "program": "our DFT code", "known_error": "In our tests on over 100 crystals, our DFT code's and VASP's mean charges of an element differed by 0.01 e in the median, and by about 0.3 e at most, in perchlorates, where our DFT code's match a calculation with all the electrons."}, "notes": ["Sites are numbered by element in the order of the structure's list, and are given only where an element's atoms differ by 0.05 e or more.", "A Bader charge is not an oxidation state: in a salt it's usually smaller, and in an alloy it also counts how the atoms share the space.", "Our own script averages the atoms' charges, and gives any maximum of the density on a bond between two like atoms of a non-metal or metalloid to those atoms.", "Electrons between the atoms, as in an electride, count as an atom's unless the density has a maximum there.", "The remaining notes are on the crystal's structure and ground state.", "r²SCAN puts the magnetic metals Cr, Fe and Co too low in energy beside many of their compounds, so one that has been made can seem unstable, most of all where that element is among its competing phases.", "r²SCAN can give a metal moments that are too large, or that the real one lacks, and can choose the wrong order."], "structure": {"cell": {"a": 4.232, "c": 10.589}, "sites": [["La", "2a", 0, 0, 0], ["Co", "2a", 0, 0, 0.3763], ["Ga", "2a", 0, 0, 0.6042], ["Ga", "4b", 0, 0.5, 0.2591]], "relaxed_in": "r²SCAN", "starting_structure": "a calculated one from the Open Quantum Materials Database"}, "values": {"mean_charges_e": {"La": 1.49, "Co": -0.48, "Ga": -0.33}, "charges_of_unlike_sites_e": {"Ga1": -0.54, "Ga2": -0.23}, "mean_basin_volumes_Å3": {"La": 22.0, "Co": 16.3, "Ga": 18.8}}, "ground_state": {"method": "r²SCAN", "program": "our DFT code", "energy_above_hull_meV_per_atom": 66, "magnetic_order": "antiferromagnetic"}, "notes_on_the_results": {"notes": ["The remaining notes are on the crystal's structure and ground state.", "Against the structure on which the magnetic orders were first compared, the lowest one's relaxation shifts atoms by up to 0.06 Å."]}, "run_times": {"this_property": ["Our DFT code, r²SCAN single point with Bader charges (10 atoms, 560 k-points, spin-polarised): 74 s on 16 vCPUs (AMD EPYC)."]}}